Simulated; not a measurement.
{"formula": "Sr2CaZn4Ga3", "space_group": "P-4m2", "property": "plasma frequency and Fermi velocity", "method": {"name": "r²SCAN", "program": "The DFT code and BoltzTraP2 26.3.1", "known_error": "In our tests on 28 metals, its plasma frequencies missed the measured ones by 13% in the median and were mostly too high, most of all in the magnets Fe and FeSn, at 1.7 and 2.6 times the measured."}, "notes": ["BoltzTraP2 interpolated the bands from 594 irreducible k-points. The sums over the Fermi surface are at 300 K, without spin–orbit coupling. The plasma frequency is Drude's, unscreened. All electrons are taken to have one mean free path λ, which isn't calculated. Correlations that make electrons heavier are left out."], "structure": {"cell": {"a": 4.414, "c": 11.569}, "sites": [["Sr", "2g", 0, 0.5, 0.2784], ["Ca", "1a", 0, 0, 0], ["Zn", "1c", 0.5, 0.5, 0.5], ["Zn", "1d", 0, 0, 0.5], ["Zn", "2g", 0, 0.5, 0.839], ["Ga", "1b", 0.5, 0.5, 0], ["Ga", "2g", 0, 0.5, 0.6212]], "relaxed_in": "r²SCAN", "starting_structure": "a calculated one from the Alexandria database"}, "values": {"plasma_frequency_eV": 4.21, "rms_fermi_velocity_1e5_m_per_s": 5.45, "resistivity_times_mean_free_path_1e-16_ohm_m2": 16.4, "lowest_plasma_frequency_eV": 3.76, "highest_plasma_frequency_eV": 4.42, "resistivity_times_mean_free_path_along_best_axis_1e-16_ohm_m2": 15.0, "resistivity_times_mean_free_path_along_worst_axis_1e-16_ohm_m2": 20.1}, "ground_state": {"method": "r²SCAN", "program": "dft", "energy_above_hull_meV_per_atom": 100, "magnetic_order": "none"}, "notes_on_the_results": {"notes": ["The plasma frequency is 4.42 eV in the ab plane and 3.76 along c, with a root mean square of 4.21. On their own k-mesh, these sums have 0.51 states per eV and atom at the Fermi level.", "The resistivity times λ is 15.0 × 10⁻¹⁶ Ω m² in the ab plane and 20.1 along c, with a harmonic mean of 16.4."]}, "run_times": {"this_property": ["r²SCAN single point with band energies (10 atoms, 196 k-points, bands at 45 k-points): 35 s on 4 vCPUs (Intel Xeon).", "r²SCAN single point with band energies, 6 runs (10 atoms, 196 k-points): from 12 s (bands at 105 k-points) to 24 s (bands at 320 k-points) on 16 vCPUs, summing to 95 s.", "BoltzTraP2, band interpolation and Boltzmann transport, 4 runs (10 atoms, 7 bands): from 5 s (45 irreducible k-points) to 11 s (594 irreducible k-points) on 4 vCPUs (AMD EPYC), summing to 28 s.", "Together these used 30 vCPU-minutes."]}}